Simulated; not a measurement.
{"formula": "BaZn(CO3)F2", "space_group": "P6_3/m", "property": "point defect", "of": {"defect": "Zn vacancy"}, "method": {"name": "r²SCAN supercell at one k-point, searched from several starting structures in PBEsol, corrected for its size, and set against HSE06's band edges", "program": "VASP 6.6.1, with our DFT code for the band edges and the permittivity, and pydefect 0.10.1 for the correction", "known_error": "This sort of defect wasn't checked systematically, but donors' levels deeper than 0.1 eV were 0.4 eV from measured ones on average, and anion vacancies' 0.6 eV, and localised holes were up to 0.8 eV too deep; formation energies were 0.5 eV off for Schottky and Frenkel pairs, nearly all in halides, and a like calculation of neutral oxygen vacancies was 0.8 eV off."}, "notes": ["Charges from +4 to −2 were calculated, in a supercell of 64 atoms whose images lie 9.7 Å apart. There, at one mean-value k-point, away from Γ, VASP relaxed 29 defect structures with PBEsol, and then, with r²SCAN, the best at each charge that the defect held. A relaxation stops, often at its first step in the second functional, once it is predicted to gain under 4 meV more in the first or 8 meV in the second, and that gain is counted. One that runs out of steps may have up to 50 meV left. The size correction (after Kumagai and Oba) uses a static permittivity of 7.8 to 11.6 by axis.", "The remaining notes are on the crystal's structure and ground state.", "The gap in r²SCAN is typically 20 to 30% too narrow, by our tests."], "caution": "Some of these results are doubtful; see the notes after them.", "values": {"host_band_gap_eV": 7.14, "stable_charges": null, "transition_levels": [{"charges": "0/-1", "above_valence_band_eV": null, "below_conduction_band_eV": null}, {"charges": "-1/-2", "above_valence_band_eV": 2.44, "below_conduction_band_eV": 4.71, "kind": "hole localised at the defect"}], "formation_energy_with_fermi_level_at_valence_band_top_eV": {"+2": 2.8, "0": null, "-1": 4.65, "-2": 7.08}, "formation_energy_with_fermi_level_in_mid_gap_eV": -0.06, "growth_for_these_energies": {"favours_the_defect": "most", "chemical_potentials_from_elements_at_0_K_eV": {"Zn": -2.85}, "in_equilibrium_with": ["O₂ gas at 1000 K and 1 bar", "solid BaF₂ from the Materials Project", "solid CO₂ from the Materials Project"]}, "opposite_growth": {"chemical_potentials_from_elements_at_0_K_eV": {"Zn": -0.89}, "in_equilibrium_with": ["elemental C", "solid BaF₂ from the Materials Project", "solid ZnO from the Materials Project"], "adds_to_formation_energy_eV": 1.95}, "unpaired_electrons": {"-1": 1, "-2": 0}, "capture_of_a_carrier": {"charge_before": -1, "captures": "electron", "zero_phonon_line_eV": 4.71, "relaxation_energy_eV": 1.49, "mean_phonon_energy_meV": 97, "huang_rhys_factor": null, "classical_barrier_to_nonradiative_capture_eV": 1.73, "emission_peak_if_radiative_eV": 3.22, "emission_width_at_300_K_eV": 0.92}}, "structure": {"cell": {"a": 4.853, "c": 9.812}, "sites": [["Ba", "2b", 0, 0, 0], ["Zn", "2c", "1/3", "2/3", 0.25], ["C", "2d", "2/3", "1/3", 0.25], ["O", "6h", 0.3777, 0.1036, 0.25], ["F", "4f", "1/3", "2/3", 0.0456]], "relaxed_in": "r²SCAN", "starting_structure": "a measured one from the Crystallography Open Database"}, "ground_state": {"method": "r²SCAN", "program": "our DFT code", "energy_above_hull_meV_per_atom": 0, "magnetic_order": "none"}, "notes_on_the_results": {"notes": ["Aligned by the mean electrostatic potential, HSE06's valence-band top lies 0.99 eV below r²SCAN's, and its conduction-band bottom 0.40 eV above r²SCAN's, whose gap is 5.76 eV with the supercell's settings. Unless it is said below, a deep level stays put while those edges move, so its depth changes by that edge's shift.", "The level (0/−1) isn't given: a further hole may well be held like the one before it, but this method can't show how deeply. At the level (−1/−2) the hole is localised on a single O (one with 2 Ba and 1 C neighbours). Its energy is taken from the orbital that it empties, in the distorted cell with that orbital filled, since r²SCAN would spread it out, and moves with the valence-band top from r²SCAN to HSE06.", "At a charge of −2, its 2 nearest F (at first 2.01 Å away) move about 0.35 Å outwards, and its 3 nearest O (at first 2.02 Å away) move about 0.1 Å outwards. At a charge of +2, one O atom nearby moves 2.3 Å, into the empty site, and then has 1 O at 1.35 Å, while one other O atom moves 1.9 Å towards the site. At a charge of −1 the defect has the localised hole. 65% of its orbital is on one O, with 29% in all on two more O nearby. The first O's bond to C, of 1.26 Å, lengthens by 0.03 Å, and its 2 bonds to Ba, of 2.80 Å, lengthen by 0.17 Å.", "At a charge of +4 it or the atoms near it can rearrange, but the best such structure that was found misses being stable by 0.25 eV where it comes nearest: one O atom nearby moves 2.1 Å, into the empty site, and then has 1 O at 1.18 Å, while one other O atom moves 1.4 Å towards the site.", "At a charge of −1 the defect can capture an electron from the conduction-band bottom, which frees 4.71 eV. The atoms then move, by 3.9 amu^½ Å in mass-weighted distance, and give 1.49 eV to phonons, so the emission peaks at 3.22 eV. Of that relaxation, 0.59 eV is the correction for the cell's size, mostly for the ions' polarisation beyond it. The motion and its forces are only those within the cell. By the forces that set off that motion, the phonons' mean energy is 97 meV, and so the Huang–Rhys factor is 15. That makes the band 0.90 eV wide at half its height in the cold, and 0.92 eV at 300 K. The two states' parabolas cross 1.7 eV up, which is the classical barrier to capture without light. Any error in HSE06's gap passes into these energies. Stiff modes rule the phonons' mean energy, and far softer ones the atoms' motion, so that Huang–Rhys factor can't be trusted. The electron is taken from its band's edge, though by this method it first traps itself in this crystal, by 1.49 eV, which would lower the zero-phonon line by as much. In our tests in GaN, this method's emission peaks were 0.15 to 0.9 eV too low.", "At a charge of +2 and +1 at least one starting structure didn't settle, or rearranged the whole cell, and is left out. At a charge of 0 or above, the vacancy's holes can bond the anions around it in many ways. So further starting structures brought those anions together, or moved one towards the empty site. The most promising new structures, if any, were also relaxed in r²SCAN, and count where it finds them clearly lower. A still lower one isn't ruled out.", "These further numbers aren't settled. A state at a charge of 0 isn't counted, since this method can't put a further, loosely held hole on the same footing as the trapped first one. If it is counted, then by r²SCAN's own states, at +4, +3, +2, +1, 0, −1 and −2, without the trapped one, (+2/0) lies 0.71 eV above the valence-band top, and (0/−1) lies 1.04 eV above the valence-band top.", "By this method a hole also traps itself in the perfect crystal, by 1.04 eV, so no more than the rest of its depth binds it to the defect. Whether a charge more positive than 0 is stable isn't known, since that turns on an energy that this method can't give.", "These numbers aren't settled, and are only for information. The charges that came out stable are +2, −1 and −2. With the Fermi level at the valence-band top, the formation energy came out at 3.05 eV at a charge of +4, 3.61 eV at +1 and 4.41 eV or less at 0. A bound isn't a run's energy, but that of the next charge with a weakly bound carrier added. Counted from the valence-band top, the runs put the level (+2/−1) at 0.61 eV.", "F₂ and O₂ are taken as no richer than at 1000 K and 1 bar, and all else is at 0 K. With the Fermi level less than 3.60 eV below the conduction-band bottom its energy is below zero, so it would form until it had pushed the Fermi level back.", "Only the nearest neighbours are listed, so longer bonds may be left out. HSE06 often makes so wide a gap too narrow, by a few tenths of an eV or, in the widest, by over 2 eV, so levels may lie further from one edge or both than is given, and one just inside the true gap may be missed. The edges' error also passes into the formation energies of charged states, and of those with a shallow or localised carrier."]}, "run_times": {"this_property": ["Our DFT code, r²SCAN single point (16 atoms, 75 k-points): 8 s on 4 vCPUs (AMD EPYC).", "Our DFT code, HSE06 single point with band energies (16 atoms, 32 k-points, bands at 1 k-point): 26 s on 16 vCPUs (AMD EPYC).", "Our DFT code, r²SCAN single point with band energies (16 atoms, 108 k-points, bands at 4 k-points): 12 s on 4 vCPUs (AMD EPYC).", "Our DFT code, r²SCAN DFPT Γ-point phonons, permittivity and Born charges with their ground state (16 atoms, 75 k-points, further k-points of its own for the field's response): 21 s on 16 vCPUs (AMD EPYC).", "pydefect, finite-size charge corrections, 35 runs: 2 to 8 s each on 4 vCPUs, summing to 89 s.", "Its runs, timed or not, include those on the perfect crystal, and any on an element, but not those behind its hull of competing phases."]}}